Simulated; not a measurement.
{"formula": "Fr2BePo2", "space_group": "Ibam", "property": "Bader charges", "method": {"name": "r²SCAN+rVV10, with Bader's analysis of the density", "program": "our DFT code", "known_error": "In our tests on over 100 crystals, our DFT code's and VASP's mean charges of an element differed by 0.01 e in the median, and by about 0.3 e at most, in perchlorates, where our DFT code's match a calculation with all the electrons."}, "notes": ["A Bader charge is not an oxidation state: in a salt it's usually smaller, and in an alloy it also counts how the atoms share the space.", "Our own script averages the atoms' charges, and gives any maximum of the density on a bond between two like atoms of a non-metal or metalloid to those atoms.", "The values leave out spin–orbit coupling.", "The remaining notes are on the crystal's structure and ground state.", "Nearly all the compounds of Fr and Po from which the hull is built are copies of like elements' compounds, so a missing competing phase is likelier than usual.", "Without spin–orbit coupling, the gap in r²SCAN+rVV10 of a compound of Pb, Bi or Po can be far wider than the real one, as it is in PbTe and Bi₂Te₃.", "With spin–orbit coupling a gap in r²SCAN+rVV10 is usually too narrow, so it needn't be nearer the real one than the gap without."], "values": {"mean_charges_e": {"Fr": 0.73, "Be": 1.43, "Po": -1.45}, "mean_basin_volumes_Å3": {"Fr": 47.8, "Be": 4.3, "Po": 58.4}}, "structure": {"cell": {"a": 7.977, "b": 15.5, "c": 7.042}, "sites": [["Fr", "8j", 0.1688, 0.3541, 0], ["Be", "4a", 0, 0, 0.25], ["Po", "8j", 0.1637, 0.0921, 0]], "relaxed_in": "r²SCAN+rVV10", "starting_structure": "a guess, made by putting other elements into another crystal's structure, with its cell estimated from like compounds, by learned potentials and a fit to DFT's volumes"}, "ground_state": {"method": "r²SCAN+rVV10", "program": "our DFT code", "energy_above_hull_meV_per_atom": 0, "magnetic_order": "none"}, "run_times": {"this_property": ["Our DFT code, r²SCAN+rVV10 single point with Bader charges (10 atoms, 96 k-points): 57 s on 4 vCPUs (Intel Xeon)."]}}